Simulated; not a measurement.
{"material": "amorphous Al₀.₈Dy₀.₂O₁.₅ on Ge", "family": "amorphous insulators on silicon, germanium and other cubic channels", "design": {"channel": "Ge", "host": "Al", "guest": "Dy", "share": 0.2, "nitrogen": 0}, "what": "one cell of amorphous Al₀.₈Dy₀.₂O₁.₅", "formula": "Al37Dy9O69", "method": "Quenched from the melt with the learned potential PET-MAD, which also gave the vibrations, and relaxed with its cell in r²SCAN (our DFT code). The gap with vibrations is from one snapshot, so its difference from the gap at rest is noisy. A gap is at Γ. It passes over one filled level for every 20 anions, and up to as many empty ones that are spread over fewer than ten atoms. Our DFT code is version 0.2.0, and VASP is version 6.6.1, in our patched build r10. PET-MAD gives forces in two ways, as the gradient of its energy and by a quicker direct prediction, which needn't agree with it. This cell was quenched with the gradient, and the glasses in the method's own check against measurements with the direct forces. The optical permittivity is from r²SCAN in VASP.", "check_against_measurements": {"summary": "This method failed its check, against internal photoemission from one group on 12 channels and photoemission from seven groups on silicon. Between channels, a change in the insulator's conduction edge over the channel's valence edge was 0.68 eV off (root mean square), where 0.5 was allowed and predicting no change gives 0.70. A change of insulator was 0.69 eV off for electrons, against 0.64, and 0.87 for holes, against 0.92. Without silica, both were about twice as far off as predicting no change. Against internal photoemission, the conduction edges of insulators other than silica lay 0.5 eV too low on silicon, on average, and 0.5 eV too high on germanium. Barriers for holes were 0.7 eV too high on average, and Al₂O₃'s and HfO₂'s on silicon 0.9 to 2.3 eV too high. Nine of the alloy channels weren't compared, SiGe among them. The channel's gap, which the barrier for electrons subtracts, is unchecked, as are the density, the permittivity and the bonds.", "properties": {}}, "known_limit": "Where our DFT code holds a lanthanide's 4f shell in the core, it uses pslibrary's PAW files with an added f projector. That projector was set by agreement with VASP, so a repeat in VASP isn't wholly independent.", "caveats": ["The learned potential treated Dy as Y. DFT has Dy with its 4f shell in the core, so the edges leave out any 4f levels.", "By our own rule, a cell is partly crystallised if its cations' strongest Bragg peak is over half a perfect crystal's. Glassy ones have 0.15 to 0.4 of it, and some lie between.", "The hybrid's gaps of these glasses can miss those of real films by about 2 eV either way. Silica's is 9.9 eV against a measured 8.9 (Afanas'ev and Stesmans, 2000)."], "quench_ps": 13.8, "partly_crystallised": false, "density_g_cm3": 4.369, "optical_permittivity_zz": 2.966, "gap_ev": {"r2scan": 4.472, "hse06": 5.526, "dielectric_dependent_pbe0": 7.131, "dielectric_dependent_pbe0_with_vibrations": 6.911}, "cations": {"Al": {"anions_around": 4.514, "median_bond_angstrom": 1.798}, "Dy": {"anions_around": 7.111, "median_bond_angstrom": 2.325}}, "largest_force_left_ev_angstrom": 0.036, "structure_from_learned_potential": {"lattice_angstrom": [[11.162, 0.0, 0.0], [0.0, 11.162, 0.0], [0.0, 0.0, 11.162]], "sites_fractional": [["Dy", 0.2652, 0.4998, 0.5583], ["Al", 0.8419, 0.9397, 0.1839], ["Al", 0.013, 0.9438, 0.6299], ["Al", 0.9952, 0.1524, 0.2885], ["Al", 0.6025, 0.0583, 0.8102], ["O", 0.2428, 0.5365, 0.992], ["O", 0.8935, 0.2666, 0.2622], ["O", 0.3298, 0.1783, 0.2604], ["Al", 0.6942, 0.5577, 0.2091], ["Dy", 0.2665, 0.1385, 0.4615], ["O", 0.4684, 0.1115, 0.4457], ["O", 0.0825, 0.7437, 0.3122], ["Al", 0.4698, 0.6205, 0.2499], ["O", 0.7916, 0.4317, 0.1478], ["O", 0.2234, 0.3653, 0.1893], ["O", 0.3191, 0.8828, 0.8404], ["O", 0.4982, 0.9794, 0.2681], ["O", 0.5526, 0.5355, 0.1387], ["O", 0.9674, 0.087, 0.6701], ["Al", 0.7184, 0.7578, 0.4032], ["O", 0.863, 0.8901, 0.6483], ["Al", 0.843, 0.7607, 0.7416], ["Al", 0.9534, 0.5643, 0.454], ["Al", 0.8647, 0.4157, 0.299], ["O", 0.7949, 0.6547, 0.1242], ["O", 0.5445, 0.1511, 0.1078], ["Dy", 0.7065, 0.7821, 0.9851], ["O", 0.1252, 0.7649, 0.9344], ["O", 0.9242, 0.2735, 0.9829], ["Al", 0.4368, 0.8643, 0.9382], ["O", 0.1255, 0.8974, 0.7235], ["Al", 0.3449, 0.4553, 0.9007], ["Al", 0.599, 0.8188, 0.6474], ["O", 0.4507, 0.5678, 0.5292], ["O", 0.3089, 0.4014, 0.7568], ["O", 0.869, 0.6974, 0.4708], ["O", 0.5677, 0.9662, 0.9349], ["Al", 0.8004, 0.0452, 0.6708], ["O", 0.3625, 0.7324, 0.2232], ["Al", 0.3655, 0.8886, 0.23], ["O", 0.4725, 0.5336, 0.8752], ["Al", 0.1885, 0.814, 0.4159], ["O", 0.8804, 0.8152, 0.8866], ["Al", 0.5647, 0.4728, 0.9902], ["Al", 0.9589, 0.8059, 0.3982], ["O", 0.637, 0.5227, 0.7173], ["O", 0.0514, 0.0133, 0.9451], ["O", 0.0798, 0.5763, 0.5413], ["O", 0.4024, 0.9262, 0.0802], ["Al", 0.2034, 0.2936, 0.7267], ["Al", 0.5288, 0.9689, 0.4294], ["O", 0.9544, 0.5549, 0.2894], ["O", 0.8411, 0.8082, 0.2928], ["O", 0.674, 0.3569, 0.953], ["O", 0.074, 0.1686, 0.421], ["O", 0.2421, 0.1568, 0.66], ["Al", 0.5542, 0.9892, 0.1051], ["Dy", 0.1974, 0.562, 0.1831], ["O", 0.2685, 0.7212, 0.513], ["O", 0.4958, 0.3216, 0.3065], ["O", 0.9531, 0.844, 0.1132], ["O", 0.6835, 0.5867, 0.9356], ["O", 0.65, 0.6999, 0.5387], ["O", 0.0589, 0.8891, 0.4873], ["O", 0.7411, 0.1296, 0.7932], ["Dy", 0.2082, 0.0566, 0.8331], ["O", 0.4748, 0.73, 0.7067], ["O", 0.3, 0.1585, 0.0032], ["Al", 0.4926, 0.1594, 0.285], ["Al", 0.9403, 0.6918, 0.1837], ["Al", 0.6021, 0.538, 0.5682], ["O", 0.6663, 0.1823, 0.3234], ["O", 0.3548, 0.5215, 0.3008], ["O", 0.1736, 0.6279, 0.7642], ["O", 0.6877, 0.7591, 0.7712], ["O", 0.4311, 0.3636, 0.003], ["O", 0.6225, 0.3766, 0.5432], ["Al", 0.6261, 0.3344, 0.3936], ["Al", 0.2332, 0.213, 0.1384], ["Al", 0.4165, 0.7197, 0.559], ["Al", 0.7588, 0.0728, 0.399], ["O", 0.9156, 0.6293, 0.719], ["O", 0.8892, 0.0304, 0.3156], ["O", 0.8572, 0.0734, 0.0907], ["Dy", 0.8488, 0.5064, 0.9803], ["O", 0.0228, 0.4808, 0.8644], ["O", 0.2691, 0.9309, 0.348], ["O", 0.5212, 0.7395, 0.9458], ["O", 0.0256, 0.6044, 0.0709], ["O", 0.6165, 0.6772, 0.3014], ["O", 0.7089, 0.4598, 0.34], ["O", 0.6846, 0.9301, 0.4204], ["Al", 0.9854, 0.3228, 0.8445], ["Al", 0.5723, 0.6394, 0.8142], ["Al", 0.9878, 0.132, 0.0267], ["Al", 0.1132, 0.6014, 0.9298], ["O", 0.631, 0.9731, 0.6778], ["O", 0.6909, 0.9166, 0.1343], ["O", 0.1189, 0.2399, 0.849], ["O", 0.9037, 0.4153, 0.4583], ["O", 0.096, 0.3852, 0.6551], ["O", 0.2826, 0.3378, 0.4524], ["O", 0.8708, 0.3341, 0.7375], ["Al", 0.4499, 0.2107, 0.9812], ["Al", 0.3411, 0.3614, 0.306], ["O", 0.7876, 0.136, 0.5371], ["O", 0.0871, 0.1483, 0.1546], ["Al", 0.0055, 0.8633, 0.9664], ["Dy", 0.7498, 0.241, 0.1038], ["Al", 0.2024, 0.783, 0.7947], ["Al", 0.0433, 0.5443, 0.6994], ["Dy", 0.6747, 0.327, 0.7484], ["Dy", 0.9561, 0.2594, 0.5635], ["O", 0.5062, 0.18, 0.8362], ["O", 0.4802, 0.8566, 0.5204]]}, "structure_after_r2scan": {"lattice_angstrom": [[11.303, 0.272, 0.197], [0.272, 10.874, -0.169], [0.197, -0.169, 11.036]], "sites_fractional": [["Dy", 0.2719, 0.5077, 0.5419], ["Al", 0.8391, 0.9392, 0.1726], ["Al", 0.0276, 0.9563, 0.6308], ["Al", 0.9991, 0.1528, 0.2981], ["Al", 0.5897, 0.0547, 0.8018], ["O", 0.2477, 0.5416, 0.9785], ["O", 0.895, 0.2737, 0.3329], ["O", 0.3246, 0.1734, 0.263], ["Al", 0.6921, 0.5649, 0.2139], ["Dy", 0.2647, 0.1207, 0.4638], ["O", 0.4703, 0.1196, 0.4523], ["O", 0.086, 0.7529, 0.304], ["Al", 0.4715, 0.6057, 0.2988], ["O", 0.7861, 0.4198, 0.1758], ["O", 0.2216, 0.368, 0.1905], ["O", 0.3145, 0.8639, 0.8444], ["O", 0.5065, 0.9808, 0.2591], ["O", 0.5511, 0.5313, 0.1537], ["O", 0.9905, 0.1118, 0.6752], ["Al", 0.7258, 0.7765, 0.398], ["O", 0.8771, 0.919, 0.6652], ["Al", 0.8458, 0.7712, 0.7216], ["Al", 0.9344, 0.6021, 0.4912], ["Al", 0.8446, 0.4307, 0.3343], ["O", 0.7931, 0.644, 0.1114], ["O", 0.5386, 0.1501, 0.1032], ["Dy", 0.7079, 0.769, 0.9716], ["O", 0.1157, 0.7506, 0.9229], ["O", 0.9281, 0.2796, 0.9737], ["Al", 0.4339, 0.8497, 0.9353], ["O", 0.1302, 0.8951, 0.7245], ["Al", 0.3512, 0.4505, 0.8857], ["Al", 0.5973, 0.8052, 0.6397], ["O", 0.4803, 0.5811, 0.4724], ["O", 0.3097, 0.3984, 0.7419], ["O", 0.8789, 0.758, 0.4776], ["O", 0.5533, 0.9583, 0.9241], ["Al", 0.8363, 0.081, 0.6869], ["O", 0.3686, 0.7212, 0.2479], ["Al", 0.3861, 0.8807, 0.2433], ["O", 0.4932, 0.4991, 0.8521], ["Al", 0.192, 0.8139, 0.4077], ["O", 0.8814, 0.7991, 0.8754], ["Al", 0.5587, 0.4701, 0.9983], ["Al", 0.9621, 0.8492, 0.3803], ["O", 0.6547, 0.5279, 0.6868], ["O", 0.0423, 0.0133, 0.9412], ["O", 0.0839, 0.5514, 0.5212], ["O", 0.4077, 0.9032, 0.085], ["Al", 0.2102, 0.2864, 0.7194], ["Al", 0.5472, 0.9917, 0.5007], ["O", 0.9114, 0.5755, 0.3127], ["O", 0.8376, 0.8114, 0.2783], ["O", 0.6696, 0.3469, 0.9709], ["O", 0.0811, 0.1653, 0.4255], ["O", 0.2533, 0.1385, 0.6636], ["Al", 0.5493, 0.9835, 0.0977], ["Dy", 0.2154, 0.5743, 0.1831], ["O", 0.2717, 0.7218, 0.5091], ["O", 0.4879, 0.3125, 0.3032], ["O", 0.9507, 0.8388, 0.1013], ["O", 0.6881, 0.5681, 0.9201], ["O", 0.672, 0.7004, 0.529], ["O", 0.0704, 0.9052, 0.4836], ["O", 0.7282, 0.1165, 0.7961], ["Dy", 0.2111, 0.0517, 0.838], ["O", 0.4778, 0.7125, 0.6894], ["O", 0.3026, 0.1506, 0.0061], ["Al", 0.4857, 0.1439, 0.2877], ["Al", 0.9288, 0.6857, 0.1866], ["Al", 0.6337, 0.5306, 0.5307], ["O", 0.6728, 0.1801, 0.3227], ["O", 0.3369, 0.512, 0.3228], ["O", 0.1827, 0.6186, 0.7328], ["O", 0.6909, 0.7673, 0.7609], ["O", 0.423, 0.3702, 0.0084], ["O", 0.6056, 0.3559, 0.551], ["Al", 0.6061, 0.3211, 0.3995], ["Al", 0.2296, 0.2111, 0.1412], ["Al", 0.4203, 0.7214, 0.5418], ["Al", 0.7695, 0.0814, 0.407], ["O", 0.9236, 0.6374, 0.6678], ["O", 0.9055, 0.0165, 0.3257], ["O", 0.8628, 0.0898, 0.1126], ["Dy", 0.8426, 0.4765, 0.9885], ["O", 0.0097, 0.4956, 0.8578], ["O", 0.2741, 0.9336, 0.3497], ["O", 0.5226, 0.7197, 0.9312], ["O", 0.0324, 0.5893, 0.0906], ["O", 0.6242, 0.6924, 0.3], ["O", 0.6791, 0.4661, 0.3665], ["O", 0.6906, 0.9464, 0.432], ["Al", 0.9929, 0.3209, 0.8231], ["Al", 0.5784, 0.6238, 0.7991], ["Al", 0.9863, 0.1409, 0.03], ["Al", 0.1033, 0.5906, 0.9434], ["O", 0.5803, 0.9733, 0.6604], ["O", 0.6976, 0.9259, 0.1093], ["O", 0.1317, 0.2454, 0.8542], ["O", 0.8613, 0.4593, 0.497], ["O", 0.0809, 0.3713, 0.6705], ["O", 0.277, 0.3254, 0.4622], ["O", 0.8585, 0.3261, 0.7429], ["Al", 0.445, 0.2119, 0.9837], ["Al", 0.3292, 0.3483, 0.3107], ["O", 0.7988, 0.1466, 0.5466], ["O", 0.0826, 0.157, 0.1568], ["Al", 0.9986, 0.8596, 0.9529], ["Dy", 0.7239, 0.2358, 0.1191], ["Al", 0.2031, 0.7695, 0.7873], ["Al", 0.0507, 0.5429, 0.6907], ["Dy", 0.6604, 0.3377, 0.7493], ["Dy", 0.9496, 0.283, 0.5464], ["O", 0.5003, 0.1875, 0.8342], ["O", 0.485, 0.8517, 0.5007]]}, "run_times": ["r²SCAN and HSE06 on the channel's crystal in our DFT code (8 atoms): 44 s on 16 vCPUs (Intel Xeon).", "melt and quench of the insulator on the channel with PET-MAD, 10 runs (244 atoms): 864 to 1,401 s each on 16 vCPUs (AMD EPYC).", "r²SCAN relaxation of the stack in our DFT code, 10 runs (244 atoms): 256 to 697 s each on 16 vCPUs (AMD EPYC, Intel Xeon).", "melt, quench and vibrations of the glass with PET-MAD, on its energy's gradient, 6 runs (115 atoms): 3,983 to 4,101 s each on 4 vCPUs (AMD EPYC).", "r²SCAN relaxation of the glass in our DFT code, 6 runs (115 atoms): 103 to 271 s each on 16 vCPUs (AMD EPYC, Intel Xeon).", "levels of the glass in our DFT code, once with HSE06 and twice with dielectric-dependent PBE0, 6 runs (115 atoms): 166 to 311 s each on 16 vCPUs (AMD EPYC, Intel Xeon)."]}